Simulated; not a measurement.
{"property": "migration barrier, by several methods", "host": "Ga2O3", "host_structure": "β-phase", "defect": "interstitial He", "charge": 0, "unpaired_electrons": 0, "definition": "The highest point of the lowest path that was found on which the guest can travel without end in at least one direction, counted from the defect's lowest form (a form is a relaxed local minimum), at a fixed charge and spin. As for diffusion in equilibrium, the path needn't pass through that form, though a guest that starts there has to get out of it first. The guest may take a host atom's site while that atom stays beside it (within 3.3 Å for the lowest form, unless the path has a lower one, and about 4.5 Å on the way, or 0.3 Å more in the larger cell). It leaves out the energy to form the defect, and any trapping at others. That path is r²SCAN's, for travel along [0 1 0]. Only this charge was tried. It needn't be the stable one at a given Fermi level.", "in_every_method": "The structures are r²SCAN's, in fixed supercells on the host's r²SCAN lattice, and the other methods' values are at those. A method shares the doubts of those that it builds on. There is no zero-point, thermal or spin–orbit term, and the two functionals have no added dispersion term. The values are for supercells with no spin polarisation, and a state with opposite moments on two parts of the defect can be lower.", "check_against_measurements": "The only measured barriers of interstitials in oxides were of H, Li and He in TiO₂, SnO₂ and In₂O₃. The methods agreed far better with each other than with those. The search can miss a lower form or path, which no later method would mend, and a measured barrier can include trapping or be along a harder direction.", "methods": [{"method": "r²SCAN", "program": "dft", "how": "Plane-wave PAW DFT, on the host's r²SCAN lattice, with the supercell fixed and all atoms free. Forms were relaxed from many starts and joined by climbing-image elastic bands, in r²SCAN at 420 eV, in 90 sites with one mean-value k-point. The search then went on from its low forms and hops in 240 sites with one mean-value k-point. In all it took 79 relaxations and 33 bands in r²SCAN. r²SCAN's barrier is from single points on the deciding structures, at 520 eV with 2×2×2 k-points. Those runs were made earlier, and aren't among the times below.", "known_error": "It missed 5 measured barriers in oxides by 0.42 eV on average (at worst 1.16 too low).", "barrier_eV": 0.6}, {"method": "HSE06", "program": "dft", "how": "r²SCAN's value, plus the change from r²SCAN to HSE06 in self-consistent single points, in 90 sites at 520 eV with one mean-value k-point.", "known_error": "It missed 5 measured barriers in oxides by 0.44 eV on average (at worst 1.17 too low).", "barrier_eV": 0.57}, {"method": "RPA+ on r²SCAN's orbitals", "program": "dft", "how": "r²SCAN's value, plus the change from r²SCAN to exact exchange with random-phase correlation and a local short-range correction, evaluated once on r²SCAN's orbitals. That is for the whole cell of 90 sites at 500 eV, without the cores' correlation, at the one k-point (½, ½, 0).", "known_error": "It missed 5 measured barriers in oxides by 0.47 eV on average (at worst 1.16 too low). Another k-point moved its change by up to 0.24 eV in a test with a small gap, and by 0.03 or less in four others.", "barrier_eV": 0.61, "each_run_with_its_scf": ["22.2 minutes on 32 vCPUs, with 24 GiB", "21.9 minutes on 32 vCPUs, with 24 GiB"]}, {"method": "RPA+ on HSE06's orbitals", "program": "dft", "how": "HSE06's value, plus the change from HSE06 to exact exchange with random-phase correlation and a local short-range correction, evaluated once on HSE06's orbitals. That is for the whole cell of 90 sites at 500 eV, without the cores' correlation, at the one k-point (½, ½, 0).", "known_error": "It missed 5 measured barriers in oxides by 0.47 eV on average (at worst 1.16 too low). Other k-points moved its change by up to 0.05 eV in five hops in Si and Ge.", "barrier_eV": 0.61, "each_run_with_its_scf": ["25.1 minutes on 32 vCPUs, with 34 GiB", "30.4 minutes on 32 vCPUs, with 34 GiB"]}, {"method": "CCSD(T) embedded in RPA+", "program": "dft", "how": "The value in RPA+ on HSE06's orbitals, plus the change when coupled cluster with singles, doubles and perturbative triples replaces it for 46 electrons on and around 1 He, 3 O and 2 Ga, in the same cell and at the same k-point. It keeps about 8 to 11 virtual natural orbitals for each occupied one, with an MP2 correction for more. The rest of the crystal stays in RPA+.", "known_error": "It missed 5 measured barriers in oxides by 0.46 eV on average (at worst 1.13 too low). A larger region or more virtual orbitals moved it by up to 0.03 eV in five simple closed-shell hops.", "barrier_eV": 0.61, "each_run_with_its_scf_and_rpa": ["51.0 minutes on 32 vCPUs, with 34 GiB", "51.6 minutes on 32 vCPUs, with 34 GiB"]}], "warnings_in_those_runs": {"correlation_precision": "With these settings, the correlated method runs partly below double precision."}, "structures": {"about": "r²SCAN's places in the smaller cell, in Å, of the atoms near the change, at the minimum and then at the saddle, where like atoms are paired by nearness. The saddle needn't lie beside the minimum, so the arrows needn't show a single hop, and an atom's periodic image may be nearer to the guest than the place that is shown. A star marks CCSD(T)'s region.", "unit_cell_ang": [[12.255, 0.0, 0.0], [0.0, 3.039, 0.0], [-1.386, 0.0, 5.64]], "supercell_ang": [[0.0, -9.117, 0.0], [7.513, -4.558, -5.64], [10.869, 0.0, 5.64]], "atoms": ["He* 0.00 0.00 0.00 → 0.47 -0.76 0.72", "O* -0.78 -1.55 1.33 → -1.14 -1.61 1.37", "O* 1.97 0.00 0.10 → 2.08 0.10 0.06", "Ga* -1.26 1.55 -0.46 → -1.21 1.50 -0.45", "Ga* -1.26 -1.55 -0.46 → -1.31 -1.57 -0.46", "O* -0.78 1.55 1.33 → -0.73 1.46 1.32", "Ga 2.22 0.00 1.91 → 2.25 0.05 1.89", "O 0.13 -1.53 -1.72 → 0.12 -1.49 -1.68", "O 0.13 1.53 -1.72 → 0.16 1.51 -1.72", "O -2.22 0.00 -0.74 → -2.22 0.00 -0.75", "Ga 2.07 -1.53 -1.06 → 2.08 -1.48 -1.07", "Ga -1.09 0.00 2.48 → -1.14 -0.03 2.51", "O 0.82 0.00 3.15 → 0.82 -0.02 3.11", "O 1.69 -3.03 0.11 → 1.67 -2.98 0.11", "Ga 2.07 1.53 -1.07 → 2.10 1.59 -1.09", "Ga 2.15 -3.04 1.88 → 2.15 -3.02 1.89", "Ga 0.30 0.00 -3.14 → 0.29 0.00 -3.12", "O 3.16 -1.54 2.20 → 3.16 -1.51 2.18", "O 2.18 0.00 -2.46 → 2.17 -0.02 -2.48"]}, "run_times": ["r²SCAN single point, in the DFT code, 2 runs (91 atoms): 10 to 12 s each on 16 vCPUs (AMD EPYC).", "HSE06 single point, in the DFT code, 2 runs (91 atoms): 83 to 87 s each on 16 vCPUs (AMD EPYC).", "RPA+ single point on r²SCAN's orbitals, in the DFT code, 2 runs (91 atoms): 1,318 to 1,336 s each on 32 vCPUs (AMD EPYC).", "RPA+ single point on HSE06's orbitals, in the DFT code, 2 runs (91 atoms): 1,508 to 1,824 s each on 32 vCPUs (AMD EPYC).", "CCSD(T) within RPA+ single point on HSE06's orbitals, in the DFT code, 2 runs (91 atoms): 3,061 to 3,097 s each on 32 vCPUs (AMD EPYC)."]}